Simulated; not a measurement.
{"formula": "Mg30AlVO32", "space_group": "P4/mmm", "property": "electric field gradients and quadrupole couplings", "method": {"name": "r²SCAN+U (U = 1 eV on V)", "program": "dft", "known_error": "In our tests on 74 crystals, none a known magnet or with a U, 83 quadrupole couplings lay typically 10% from the measured ones, but small ones can be far off, and in four salts with nearly degenerate d orbitals Fe's Mössbauer splittings were mostly 1.6 to 3 times too large."}, "notes": ["The gradients are for atoms at rest. Vzz is the tensor's principal value of largest size. A coupling is the size of eQVzz/h, for the isotope's tabulated quadrupole moment Q (Stone, IAEA, INDC(NDS)-0833, 2021). A site's number counts its element's sites in the structure's order.", "The gradients are those of the magnetic state, whose order, uneven filling of the orbitals or slight distortion can give a site a gradient or an asymmetry that the structure's symmetry forbids. Where it makes a site's atoms differ, the largest is given. An NQR line leaves out the hyperfine field of that order, which would split it.", "The remaining notes are on the crystal's structure and ground state.", "r²SCAN+U can choose the wrong magnetic order, or give one to a crystal that really has none."], "caution": "Some of these results are doubtful; see the notes after them.", "values": {"sites": {"Mg1": {"Vzz_1e21_V_per_m2": 1.97, "asymmetry": 0.0, "isotope": "25Mg", "quadrupole_coupling_size_MHz": 9.49, "highest_NQR_line_MHz": 2.85}, "Mg2": {"Vzz_1e21_V_per_m2": -0.37, "asymmetry": 0.0, "isotope": "25Mg", "quadrupole_coupling_size_MHz": 1.78, "highest_NQR_line_MHz": 0.534}, "Mg3": {"Vzz_1e21_V_per_m2": 2.13, "asymmetry": 0.25, "isotope": "25Mg", "quadrupole_coupling_size_MHz": 10.2, "highest_NQR_line_MHz": 3.03}, "Mg4": {"Vzz_1e21_V_per_m2": -0.41, "asymmetry": 0.24, "isotope": "25Mg", "quadrupole_coupling_size_MHz": 1.98, "highest_NQR_line_MHz": 0.587}, "Mg5": {"Vzz_1e21_V_per_m2": 0.05, "asymmetry": 0.74, "isotope": "25Mg", "quadrupole_coupling_size_MHz": 0.238, "highest_NQR_line_MHz": 0.066}, "Mg6": {"Vzz_1e21_V_per_m2": -0.27, "asymmetry": 0.73, "isotope": "25Mg", "quadrupole_coupling_size_MHz": 1.32, "highest_NQR_line_MHz": 0.366}, "Mg7": {"Vzz_1e21_V_per_m2": 0.27, "asymmetry": 0.59, "isotope": "25Mg", "quadrupole_coupling_size_MHz": 1.29, "highest_NQR_line_MHz": 0.366}, "Mg8": {"Vzz_1e21_V_per_m2": 0.09, "asymmetry": 0.82, "isotope": "25Mg", "quadrupole_coupling_size_MHz": 0.438, "highest_NQR_line_MHz": 0.119}, "Al": {"Vzz_1e21_V_per_m2": 0.11, "asymmetry": 0.0, "Vzz_axis": "along c (towards a neighbouring O)", "isotope": "27Al", "quadrupole_coupling_size_MHz": 0.378, "highest_NQR_line_MHz": 0.113}, "V": {"Vzz_1e21_V_per_m2": -1.06, "asymmetry": 0.0, "isotope": "51V", "quadrupole_coupling_size_MHz": 1.34, "highest_NQR_line_MHz": 0.286}, "O1": {"Vzz_1e21_V_per_m2": 2.71, "asymmetry": 0.0, "isotope": "17O", "quadrupole_coupling_size_MHz": 1.68, "highest_NQR_line_MHz": 0.503}, "O2": {"Vzz_1e21_V_per_m2": 1.07, "asymmetry": 0.0, "isotope": "17O", "quadrupole_coupling_size_MHz": 0.66, "highest_NQR_line_MHz": 0.198}, "O3": {"Vzz_1e21_V_per_m2": -0.49, "asymmetry": 0.05, "isotope": "17O", "quadrupole_coupling_size_MHz": 0.306, "highest_NQR_line_MHz": 0.092}, "O4": {"Vzz_1e21_V_per_m2": -0.43, "asymmetry": 0.28, "isotope": "17O", "quadrupole_coupling_size_MHz": 0.269, "highest_NQR_line_MHz": 0.08}, "O5": {"Vzz_1e21_V_per_m2": 2.72, "asymmetry": 0.04, "isotope": "17O", "quadrupole_coupling_size_MHz": 1.68, "highest_NQR_line_MHz": 0.505}, "O6": {"Vzz_1e21_V_per_m2": -0.1, "asymmetry": 0.15, "isotope": "17O", "quadrupole_coupling_size_MHz": 0.06, "highest_NQR_line_MHz": 0.018}, "O7": {"Vzz_1e21_V_per_m2": 1.26, "asymmetry": 0.5, "isotope": "17O", "quadrupole_coupling_size_MHz": 0.782, "highest_NQR_line_MHz": 0.225}, "O8": {"Vzz_1e21_V_per_m2": -0.11, "asymmetry": 0.64, "isotope": "17O", "quadrupole_coupling_size_MHz": 0.07, "highest_NQR_line_MHz": 0.02}}}, "structure": {"cell": {"a": 8.444, "c": 8.444}, "sites": [["Mg", "1a", 0, 0, 0], ["Mg", "1c", 0.5, 0.5, 0], ["Mg", "2e", 0, 0.5, 0.5], ["Mg", "2f", 0, 0.5, 0], ["Mg", "4j", 0.2504, 0.2504, 0], ["Mg", "4k", 0.2504, 0.2504, 0.5], ["Mg", "8s", 0.2507, 0, 0.2492], ["Mg", "8t", 0.2499, 0.5, 0.2492], ["Al", "1b", 0, 0, 0.5], ["V", "1d", 0.5, 0.5, 0.5], ["O", "2g", 0, 0, 0.2651], ["O", "2h", 0.5, 0.5, 0.2459], ["O", "4i", 0, 0.5, 0.2519], ["O", "4l", 0.2475, 0, 0], ["O", "4m", 0.2342, 0, 0.5], ["O", "4n", 0.2489, 0.5, 0], ["O", "4o", 0.2434, 0.5, 0.5], ["O", "8r", 0.2496, 0.2496, 0.2506]], "relaxed_in": "r²SCAN+U (U = 1 eV on V)", "starting_structure": "a calculated one from the Materials Project"}, "ground_state": {"method": "r²SCAN+U", "program": "dft", "energy_above_hull_meV_per_atom": 58, "magnetic_order": "ferromagnetic", "kind_of_order_is_decided_in_this_method": false}, "notes_on_the_results": {"notes": ["By Löwdin's projections, Al's p orbital along the axis of Vzz holds 0.49 electrons, and the two across it 0.49 each on average. These counts move charge from anions to cations, so they compare only between sites with like neighbours, and to about 0.03 electron. In our tests an imbalance of under 0.2 electron followed the gradient poorly.", "At Mg1, Mg2, Mg3, Mg4, Mg5, Mg6, Mg7, Mg8, V, O1, O2, O3, O4, O5, O6, O7 and O8, a coarser mesh of k-points may change the gradient by up to a quarter, or by 0.04 × 10²¹ V/m² where it is small.", "Where the asymmetry is near 1, Vzz's sign and axis say little.", "The remaining notes are on the crystal's structure and ground state.", "The lowest calculated mixture of competing phases rests on the fitted energy of V, with which that metal's compounds are usually off by 0.1 eV for each of its atoms, and seldom by over 0.3. Alloys and other metal-rich compounds of V are left out in r²SCAN+U, and one of them might lower the mixture.", "The magnetic order is undecided, since the lowest states are too close to rank with confidence.", "The electrons with a U may settle in several states, and this is the lowest that a search found in this cell.", "The ground state's Fermi level lies about 1.2 eV above a gap of about 2.5 eV, with 1 electron between them for every 64 atoms.", "The crystal comes out as a metal with its U, which suits insulators: a U favours moments, and an order of charges or orbitals that would open a gap can be missed."]}, "run_times": {"this_property": ["r²SCAN+U single point with electric field gradients, 2 runs (64 atoms, spin-polarised): 2.4 min (5×5×5 k-mesh) and 3.5 min (180 k-points) on 16 vCPUs (Intel Xeon).", "r²SCAN+U single point (64 atoms, 288 k-points, spin-polarised): 6.3 min on 16 vCPUs (Intel Xeon).", "Together these used 3.2 vCPU-hours."]}}